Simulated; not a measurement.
{"formula": "Sr2CrMoO6", "space_group": "C2/m", "property": "magnetic ground state among collinear orders", "method": {"name": "r²SCAN+U (U = 1 eV on Cr and 2.7 eV on Mo)", "program": "dft", "known_error": "On oxides and halides with a U in our tests, it told rightly whether a magnet has a net moment or is an antiferromagnet in 158 of 184, missed measured ordered moments by 0.3 μB on average, and gave an order to 10 of 11 that really have none."}, "notes": ["The moments are spins alone, and a site's is that within a sphere whose radius is about 0.4 of its atom's shortest bond. That holds only a third to three quarters of a 4d or 5d ion's spin.", "A label such as O2 counts that element's sites, in the structure's order.", "The gap in r²SCAN+U may be too narrow, but a U on Mo or W can also open a gap in a crystal that is really a metal.", "With a U, an order of the d orbitals can distort a crystal far more than it really does."], "caution": "Some of these results are doubtful; see the notes after them.", "values": {"magnetic_order": "antiferromagnetic", "kind_of_order_is_decided_in_this_method": true, "net_moment_μB_per_formula_unit": 0.0, "site_moments_μB": {"Cr": [2.31, -2.31], "Mo": [0.51, -0.51], "O2": [0.03, -0.03], "O1": [0.04, -0.04]}, "list_of_orders": [{"order": "the ground state's order (spins opposed in all of the Cr–Cr pairs at 5.51 Å, all at 5.55 Å and none at 5.58 Å)", "energy_meV_per_magnetic_atom": -10.3}, {"order": "parallel spins on Cr with Mo opposed", "energy_meV_per_magnetic_atom": 0}, {"order": "spins opposed in half of the Cr–Cr pairs at 5.51 Å, half at 5.55 Å and all at 5.58 Å", "energy_meV_per_magnetic_atom": 17.9}, {"order": "spins opposed in half of the Cr–Cr pairs at 5.51 Å, half at 5.55 Å and half at 5.58 Å", "energy_meV_per_magnetic_atom": 27}]}, "structure": {"cell": {"a": 9.513, "b": 5.594, "c": 5.609, "beta": 126.12}, "sites": [["Sr", "4i", 0.2502, 0, 0.7525], ["Cr", "2a", 0, 0, 0], ["Mo", "2d", 0, 0.5, 0.5], ["O", "4i", 0.2542, 0, 0.289], ["O", "8j", 0.0187, 0.2486, 0.7704]], "relaxed_in": "r²SCAN+U (U = 1 eV on Cr and 2.7 eV on Mo)", "starting_structure": "a calculated one from the Open Quantum Materials Database"}, "ground_state": {"method": "r²SCAN+U", "program": "dft", "energy_above_hull_meV_per_atom": 0}, "notes_on_the_results": {"notes": ["By their coarse meshes of k-points, the list's energies can be several meV off.", "The crystal's relaxation began in space group Fm-3m with 10 atoms in the primitive cell, and didn't keep that symmetry.", "Spins are parallel out to 3.84 Å, and opposed in all of the Cr–Mo pairs at 3.96 Å and in all of the Cr–Cr pairs at 5.52 Å. The spins form alternating (010) layers, 2.8 Å apart. In the usual cubic axes of the undistorted crystal, they are (110) layers. The pairs that O bridges at over 140° are Cr–O–Mo at 3.84 Å (168°), all parallel; and Cr–O–Mo at 3.96 Å (172°), all opposed.", "This is the lowest state found from 14 collinear starts. The list's distances and energies, per Cr or Mo atom, are from rougher runs with fewer k-points, on the structure relaxed from parallel spins. With the two compared states relaxed and with the full k-points, this state lies 20 meV per Cr or Mo atom below the state whose large Cr spins are parallel. The list leaves out further states, from +28 up.", "The electrons with a U may settle in several states, and this is the lowest that a search found in this cell. The orbitals with a U have less symmetry than the starting structure, and the atoms were free to follow. A run that starts from free atoms' orbitals, with high parallel spins, ends instead in a metal. Before DFT's relaxation, which may have begun from a structure that a learned potential had relaxed, that lies 27 meV per atom above the lowest state that a search of the orbitals finds."]}}